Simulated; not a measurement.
{"formula": "Na2CaNbF8", "space_group": "I-4m2", "property": "relaxed structure and formation energy", "method": {"name": "r²SCAN", "program": "dft", "known_error": "On oxides and halides in our tests, it missed measured formation enthalpies by 0.07 eV per atom and volumes by 1% on average. Its competing phases and elements may have used any of our builds. Put on one zero, their energies agreed within 0.13 meV per atom in nine of ten, but about one magnetic run in fifty ended in another state."}, "notes": ["A learned potential took the relaxation's first steps, and DFT finished it. No distortion of lower symmetry was looked for, except any that an order of spins or orbitals brings, so the crystal may be unstable against one.", "The hull is built from a list of measured and predicted phases of these elements, in the same method. Most of those were relaxed by a learned potential and then loosely by DFT, which in a few left the potential's cell as it was.", "In our tests the cohesive energies of 22 transition metals missed by 0.4 eV per atom on average, and a compound carries its elements' errors in proportion.", "A label such as Na1 counts that element's sites, in the structure's order.", "The formation energy is relative to bcc Na, fcc Ca, bcc Nb and F₂ molecules.", "Our list of phases has no other structure of this formula, so none was compared.", "r²SCAN can choose the wrong magnetic order, or give one to a crystal that really has none."], "caution": "Some of these results are doubtful; see the notes after them.", "structure": {"cell": {"a": 5.316, "c": 10.432}, "sites": [["Na", "2a", 0, 0, 0], ["Na", "2c", 0, 0.5, 0.25], ["Ca", "2b", 0, 0, 0.5], ["Nb", "2d", 0, 0.5, 0.75], ["F", "16j", 0.2273, 0.2689, 0.6337]], "relaxed_in": "r²SCAN", "before_relaxation": {"source": "a calculated one from the Alexandria database", "space_group": "I-4m2", "cell": {"a": 5.406, "c": 10.614}, "sites": [["Na", "2a", 0, 0, 0], ["Na", "2c", 0, 0.5, 0.25], ["Ca", "2b", 0, 0, 0.5], ["Nb", "2d", 0, 0.5, 0.75], ["F", "16j", 0.2257, 0.2696, 0.633]]}}, "values": {"formation_energy_eV_per_atom": -3.439, "energy_above_hull_meV_per_atom": 34, "cohesive_energy_eV_per_atom": 4.91, "band_gap_eV": 0.5, "gap_is_direct": false, "least_direct_gap_eV": 0.58, "density_g_per_cm3": 3.73, "volume_Å3_per_atom": 12.28, "magnetic_order": "ferromagnetic", "kind_of_order_is_decided_in_this_method": false, "net_moment_μB_per_formula_unit": 1.0, "dimensions_of_bonding": 3, "is_polar": false, "nearest_neighbours_Å": {"Nb–F": 2.11, "Ca–F": 2.33, "Na–F": 2.36}, "neighbours": {"Na1": "8 F at 2.36 Å [NaF₈ cube]", "Na2": "8 F at 2.37 Å [NaF₈ cube]", "Ca": "8 F at 2.33 Å [CaF₈ cube]", "Nb": "8 F at 2.11 Å [NbF₈ cube]", "F": "1 Nb at 2.11 Å, 1 Ca at 2.33 Å and 2 Na at 2.36 and 2.37 Å"}, "shortest_distances_of_other_pairs_Å": {"Na–Na": 3.72, "Na–Ca": 3.72, "Na–Nb": 3.72, "Ca–Nb": 3.72}, "lowest_mixture_of_other_formulas": [{"formula": "Na3NbF8", "space_group": "C2/c", "share_of_atoms": 0.667, "formation_energy_eV_per_atom": -3.264, "structure_is_by_analogy": true}, {"formula": "CaF2", "space_group": "Fm-3m", "share_of_atoms": 0.25, "formation_energy_eV_per_atom": -4.245, "structure_is_from": "the Materials Project"}, {"formula": "Nb2F5", "space_group": "Im-3m", "share_of_atoms": 0.078, "formation_energy_eV_per_atom": -3.022, "structure_is_from": "the Materials Project"}, {"formula": "Nb", "share_of_atoms": 0.006}], "energy_above_that_mixture_meV_per_atom": 34}, "notes_on_the_results": {"notes": ["Through its 8 F, each Na shares edges with 4 Na, 4 Ca and 4 Nb. Through its 8 F, Ca shares edges with 8 Na and 4 Nb. Through its 8 F, Nb shares edges with 8 Na and 4 Ca.", "The magnetic order is undecided, since the lowest states are too close to rank with confidence.", "The gap depends on the order: in r²SCAN and on the same k-points, another state, with opposed spins and no net moment, has a gap that is 0.07 eV wider.", "A distortion to a lower symmetry strains the crystal by up to 0.3% and shifts atoms by up to 0.02 Å, which is averaged out in the structure that is given.", "The band gap is indirect, from the zone-boundary point k = (0.5, 0.5, 0) to the zone-boundary point k = (0, 0, 1). Both edges of the gap belong to the majority spin. The least direct gap within one spin lies at a point near k = (0.61, 0, 0). Here k is in the reciprocal axes of the conventional cell.", "Without a U, the gap in r²SCAN of a compound with moments on an open d shell can be several times too narrow."]}, "run_times": {"relaxation_and_ground_state": ["The learned potential PET-MAD, first guess at the structure, which DFT may not use (12 atoms): 15 s on 4 vCPUs (AMD EPYC).", "r²SCAN single point, 7 runs: from 10 s (12 atoms, 147 k-points, light settings) to 32 s (12 atoms, 75 k-points, spin-polarised) on 4 vCPUs, summing to 2.2 min.", "r²SCAN single point, 6 runs (spin-polarised): from 16 s (24 atoms, 64 k-points, light settings) to 39 s (24 atoms, 144 k-points) on 16 vCPUs (Intel Xeon), summing to 2.6 min.", "r²SCAN relaxation, 2 runs (spin-polarised): 6 s (12 atoms, 147 k-points, 5 steps) and 71 s (24 atoms, 64 k-points, 6 steps) on 16 vCPUs.", "r²SCAN single point with band energies, 2 runs (12 atoms, 245 k-points, spin-polarised): 10 s (bands at 58 k-points) and 49 s (bands at 226 k-points) on 16 vCPUs.", "Together these used 87 vCPU-minutes."]}}